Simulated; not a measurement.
{"formula": "MnFe7", "space_group": "I4/mmm", "property": "magnetic ground state among collinear orders", "method": {"name": "r²SCAN", "program": "dft", "known_error": "On metals of V to Ni other than oxides and halides in our tests, it told rightly whether a magnet has a net moment or is an antiferromagnet in 82 of 96, made strong magnets' net moments 14% too large on average, and gave moments to 13 of 22 that have no magnetic order. Its competing phases and elements may have used any of our builds. Put on one zero, their energies agreed within 0.13 meV per atom in nine of ten, but about one magnetic run in fifty ended in another state."}, "notes": ["The moments are spins alone, and a site's is that within a sphere whose radius is about 0.4 of its atom's shortest bond.", "A label such as Fe1 counts that element's sites, in the structure's order.", "Moments that are too large can reverse the polarisation's sign, as they do in iron.", "r²SCAN puts the magnetic metals Cr, Fe and Co too low in energy beside many of their compounds, so one that has been made can seem unstable, most of all where that element is among its competing phases.", "In our tests r²SCAN made most magnetic metals' net moments too large, a few by over half. A weak moment can be several times too large, and even a large one may not be real."], "caution": "Some of these results are doubtful; see the notes after them.", "structure": {"cell": {"a": 4.098, "c": 11.614}, "sites": [["Mn", "2a", 0, 0, 0], ["Fe", "2b", 0, 0, 0.5], ["Fe", "4e", 0, 0, 0.2483], ["Fe", "8g", 0, 0.5, 0.1295]], "relaxed_in": "r²SCAN", "starting_structure": "a calculated one from the Alexandria database"}, "values": {"magnetic_order": "ferromagnetic", "kind_of_order_is_decided_in_this_method": true, "net_moment_μB_per_formula_unit": 22.35, "magnetisation_T": 2.67, "site_moments_μB": {"Mn": 3.46, "Fe1": 2.84, "Fe2": 2.78, "Fe3": 2.89}, "spin_polarisation_at_fermi_level_percent": -61, "list_of_orders": [{"order": "parallel spins", "energy_meV_per_magnetic_atom": 0}, {"order": "Fe opposed to Mn (spins opposed in none of the Fe2–Fe3 pairs at 2.47 Å, none at 2.49 Å, all of the Fe3–Mn pairs at 2.54 Å and none of the Fe1–Fe3 pairs at 2.54 Å)", "energy_meV_per_magnetic_atom": 27}, {"order": "spins opposed in none of the Fe2–Fe3 pairs at 2.47 Å, none at 2.49 Å, half of the Fe3–Mn pairs at 2.54 Å and half of the Fe1–Fe3 pairs at 2.54 Å", "energy_meV_per_magnetic_atom": 38}, {"order": "spins opposed in all of the Fe2–Fe3 pairs at 2.47 Å, none at 2.49 Å, none of the Fe3–Mn pairs at 2.54 Å and none of the Fe1–Fe3 pairs at 2.54 Å", "energy_meV_per_magnetic_atom": 160}]}, "ground_state": {"method": "r²SCAN", "program": "dft", "energy_above_hull_meV_per_atom": 59}, "notes_on_the_results": {"notes": ["By their coarse meshes of k-points, the list's energies can be several meV off.", "The polarisation is averaged over about 0.1 eV, and is negative since it favours the minority spin.", "This is the lowest state found from 35 collinear starts. The list's distances and energies, per Mn or Fe atom, are from rougher runs with fewer k-points, on the structure relaxed from parallel spins. With the two compared states relaxed and with the full k-points, the best other state lies 19.4 meV per Mn or Fe atom higher. The list leaves out further states, from +131 up.", "The best other state, which lay at +27 meV per Mn or Fe atom in the rougher runs, has relaxed into a structure that differs from the ground state's by a strain of up to 2.2% and shifts of up to 0.03 Å. A start with parallel spins that is relaxed from there reaches no clearly lower form."]}}